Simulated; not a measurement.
{"formula": "CaB2C2", "space_group": "I4/mcm", "property": "point defect", "of": {"defect": "interstitial B"}, "method": {"name": "HSE06 supercell at one k-point, with the atoms held where r²SCAN left them after a search in PBEsol, and corrected for its size", "program": "VASP 6.6.1, with our DFT code for the band gap and the permittivities, and pydefect 0.10.1 for the correction", "known_error": "This sort of defect wasn't checked systematically, but donors' levels deeper than 0.1 eV were 0.3 eV from measured ones on average, and anion vacancies' 0.5 eV."}, "notes": ["Charges from +3 to +1 were calculated, in a supercell of 80 atoms whose images lie 10.6 Å apart. There, at one mean-value k-point, away from Γ, VASP relaxed six defect structures with PBEsol, and then, with r²SCAN, the best at each charge that the defect held. A relaxation stops, often at its first step in the second functional, once it is predicted to gain under 4 meV more in the first or 8 meV in the second, and that gain is counted. One that runs out of steps may have up to 50 meV left. The size correction (after Kumagai and Oba) uses a static permittivity of 16 to 20 by axis.", "Only its likeliest places were calculated, so a lower one may have been missed. Only the nearest neighbours are listed, so longer bonds may be left out."], "caution": "Some of these results are doubtful; see the notes after them.", "structure": {"cell": {"a": 5.346, "c": 7.391}, "sites": [["Ca", "4a", 0, 0, 0.25], ["B", "8h", 0.1385, 0.6385, 0], ["C", "8h", 0.3404, 0.8404, 0]], "relaxed_in": "r²SCAN", "starting_structure": "a calculated one from the Materials Project"}, "values": {"host_band_gap_eV": 1.0}, "ground_state": {"method": "r²SCAN", "program": "our DFT code", "energy_above_hull_meV_per_atom": 0, "magnetic_order": "none"}, "notes_on_the_results": {"notes": ["VASP then ran HSE06 on two of the defect's structures and on the perfect cell, with the atoms held. Those are the states that were stable in r²SCAN or might become so, and the hybrid hasn't tested any other charge. The valence-band top is the perfect cell's highest level, moved by r²SCAN's step from its k-point to the true top, and the gap of 1.0 eV is HSE06's by our DFT code.", "The study in r²SCAN has these doubts. No charge more negative than +1 was calculated. The defect may rearrange again to take more carriers, so which of those are stable isn't known. The hybrid ran only on its structures, so a level beside a charge of 0 isn't settled here either.", "A carrier is widely spread in the hybrid. In so small a cell its exchange with itself and the size correction then make its level too deep, so that isn't settled.", "As the Fermi level rises through the gap, the defect's charge seems to go from +3 to +1, then 0. (+3/+1) isn't settled, and came out 0.68 eV above the valence-band top and 0.32 eV below the conduction-band bottom. It takes more than one electron at once, but there the charge +2 lies 0.10 eV higher by a hydrogen-like estimate, so near that a negative U isn't shown. (+1/0) is shallow: no supercell had that charge, and a hydrogen-like model with a calculated band mass of 0.64 free-electron masses binds it by roughly 0.025 eV. No negative state was found to be stable in the gap.", "Counting from the valence-band top, the study from r²SCAN's energies, in the same gap, has (+3/+1) at 0.67 eV; (+1/0) shallow, about 0.025 eV from the conduction-band bottom by a hydrogen-like model. Not all of that study's levels are settled.", "At a charge of +3, it has 4 C at 1.79 Å and 4 B at 1.98 Å. At a charge of +1, it has 3 C at 1.67 to 1.73 Å and 2 B at 1.72 to 1.88 Å, and one C atom has moved 0.8 Å towards it.", "At a charge of +1 a carrier has a wide orbital, which in so small a cell gains up to 0.15 eV too much by exchange with itself, so it may be bound that much less.", "No run was made at a charge of 0, so a deeper state there isn't ruled out. No run was made at a negative charge, since the search stops where PBEsol shows no level of the defect's own for more electrons, so such a state isn't ruled out.", "The remaining notes are on the crystal's structure and ground state.", "At its size, the gap in r²SCAN is typically 20 to 40% too narrow, by our tests, and can be under half the real one."]}, "run_times": {"this_property": ["Our DFT code, r²SCAN single point (10 atoms, 5×5×5 k-mesh): 6 s on 4 vCPUs (AMD EPYC).", "Our DFT code, HSE06 single point with band energies (10 atoms, 5×5×5 k-mesh, bands at 6 k-points): 40 s on 16 vCPUs (AMD EPYC).", "Our DFT code, r²SCAN single point with band energies (10 atoms, 6×6×6 k-mesh, bands at 4 k-points): 8 s on 4 vCPUs (AMD EPYC).", "Our DFT code, r²SCAN DFPT Γ-point phonons, permittivity and Born charges with their ground state (10 atoms, 192 k-points, 9×9×9 k-mesh for the density and further k-points of its own for the field's response): 22 s on 16 vCPUs (AMD EPYC).", "pydefect, finite-size charge corrections, 10 runs: 2 to 3 s each on 4 vCPUs (AMD EPYC), summing to 21 s.", "Its runs, timed or not, include those on the perfect crystal, and the semilocal search for the defect's structures."]}}